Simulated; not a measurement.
{"film": "hydrogenated amorphous silicon, with 10% H", "guest": "La", "charge": "+1", "method": "Plane-wave PAW DFT in our DFT code, at Γ, in fixed periodic cells with one added atom of the guest. Many starts were proposed by a learned potential, and r²SCAN found every structure here, with a cutoff of 330 eV, coarse grids and a held total spin. Energies are single points at those structures, with a free spin and the program's search for lower electronic states, in r²SCAN, r²SCAN+rVV10 and PBEsol at 570 eV, and in HSE06 and DD-PBE0 at 510 eV. (The cutoffs are smooth, and the program's warnings quote their upper ends, 10% higher.) Another method may prefer another site, spin or path than r²SCAN's. DD-PBE0 is PBE0 with 1/ε∞ of exact exchange, here 0.09. A full shell with a wide gap was tested for a magnetic state only in r²SCAN. There is no spin–orbit coupling, and no thermal or zero-point term. A cell's highest filled and lowest empty Kohn–Sham levels are given where they lie at the guest, shifted for its images, which can put them outside the gap.", "cells": "The film is modelled by 6 periodic cells, with no surface, which were chosen from 20 for a low energy, a wide gap and few dangling bonds. First learned NEP potentials quenched them from the melt at a median rate of about 20 K/ps and a chosen density, with springs against gas molecules, and the learned PET-MAD-S 1.6 annealed those. r²SCAN, in an earlier build of our DFT code, then aged each by keeping whichever of over 100 local disturbances lowered it, and r²SCAN+rVV10 relaxed it to zero stress. This record uses 3 of them.", "check_against_measurements": "This has only loose comparisons, with trap-limited diffusion in amorphous silicon without hydrogen. r²SCAN's barriers of Cu⁺, Ag⁺ and Li⁺ are 9%, 27% and 41% under those, and neutral Au's is 29% over. In the method's main check, which it missed, singly charged ions' barriers in SiO₂ and As₂Se₃ were about a quarter too low.", "known_errors": "Cells' barriers scatter by a median 21% of their mean. A missed chain leaves a barrier too high, and a missed site too low. Searched twice as hard from another seed, 11 barriers under 2.8 eV moved by a mean of 7% (37% at worst). Higher ones are usually too high: 11 moved by a mean of 12% (39% at worst), mostly downwards. The RPA, at r²SCAN's structures, differed from 113 full shells' barriers by a mean of 4%, and VASP's r²SCAN from 14 barriers by 1%. In cells four times as large, 9 barriers at charge +1 moved by a mean of 1.4%, and 3 other saddles weren't found again. Real films have rarer and deeper traps, and other defects, than a few small cells do.", "film_alone": {"atoms_in_a_cell": {"H": 12, "Si": 108}, "density_g_per_cm3": 2.16, "r²SCAN_permittivity_at_Γ_as_a_median_of_three_cells": {"static": 11.52, "optical": 11.04}, "gap_at_Γ_eV": {"r²SCAN": 1.27, "r²SCAN+rVV10": 1.26, "PBEsol": 1.04, "HSE06": 1.65, "DD-PBE0": 1.51}}, "definitions": "A cell's barrier is the highest top on the lowest chain of hops found that takes the guest from its lowest site to a site at least 10 Å away, and counts from the lowest site. The search, in r²SCAN, pulled the guest from the low sites in many directions, ran elastic bands between some of them, converged the saddles that mattered, and relaxed to both sides of each. The other methods were run only at the first site and r²SCAN's one or two highest tops, so they can miss their own highest. It's that atom's own barrier, with no field and no other defect. The charge is the whole cell's, and the barrier has no correction for its images. The film's strain energy is that of its atoms as they stand, with the guest taken away, over the untouched film. Its lasting change compares the last site with the first, each emptied and relaxed. Two of the film's atoms count as bonded up to 0.33 Å over their covalent radii's sum, unless both are Si, Ge, B or P and they share two or more N, O or C neighbours. A bond is listed as broken or made only if their distance also changes by over 0.5 Å, and a metal's contacts with metals, Si or Ge aren't listed.", "this_charge's_mean_energy_over_the_stablest_at_mid-gap_eV": {"r²SCAN": 0.0, "HSE06": 0.0}, "methods_spread_percent_of_r²SCAN's": 20, "methods_agree_on_the_cells'_order": false, "rates": {"about": "log₁₀ of the rate a second of such a move, from each method's mean barrier, with an assumed prefactor of 10¹³ a second, no field, and the film and the charge unchanged. An error of 0.2 eV is 1.5 powers of ten at 400 °C.", "100 °C": {"r²SCAN": -25.0, "r²SCAN+rVV10": -25.2, "PBEsol": -17.8, "HSE06": -24.1, "DD-PBE0": -21.8, "r²SCAN's_slowest_and_fastest_cells": [-29.3, -21.5]}, "400 °C": {"r²SCAN": -8.0, "r²SCAN+rVV10": -8.2, "PBEsol": -4.1, "HSE06": -7.6, "DD-PBE0": -6.3, "r²SCAN's_slowest_and_fastest_cells": [-10.5, -6.1]}}, "by_cell": {"cell 1": {"search": "5 paths that a learned potential proposed, 203 pulls (29 of them drawing together atoms of the film that had lost a bond) and 25 bands met 80 sites and 1 converged saddles, in 16,292 force calls, of which the last 4,230 gained little or nothing.", "r²SCAN": {"lowest_site": {"film's_bonds_changed": {"broken": {"Si–Si": 2}, "made": {"Si–Si": 1}}, "neighbours_Å": "Si 2.85, Si 2.97, Si 3.10, Si 3.21, Si 3.24, Si 3.25, Si 3.26, Si 3.32, Si 3.35, Si 3.36", "cell's_moment_μB": 0, "film's_strain_energy_eV": 1.32, "atoms_within_3.6_Å_of_the_guest_xyz": "Si -0.08 1.21 2.58; Si -0.57 -2.17 -1.95; Si -1.66 -1.89 1.82; Si 2.04 0.06 2.48; Si -1.63 1.60 -2.30; Si 3.24 0.05 0.32; Si -3.14 -0.22 0.85; Si -2.72 1.88 -0.24; Si 0.54 2.58 -2.06; Si 2.54 2.03 -0.84; Si 1.29 -3.22 -0.93"}, "highest_top": {"distance_from_the_lowest_site_Å": 4.4, "film's_bonds_changed_since_then": {"broken": {"Si–Si": 3}, "made": {"Si–Si": 3}}, "neighbours_Å": "Si 2.85, Si 2.88, Si 3.07, Si 3.19, Si 3.25, Si 3.35, Si 3.37, Si 3.38, Si 3.56, Si 3.56, Si 3.62", "cell's_moment_μB": 0, "film's_strain_energy_eV": 3.52, "atoms_within_3.6_Å_of_the_guest_xyz": "Si 1.94 1.67 1.26; Si 0.19 -2.29 1.74; Si -1.79 1.47 -2.01; Si -1.27 2.92 -0.24; Si 1.48 -1.06 -2.70; Si -0.79 -0.34 -3.24; Si 2.44 -1.89 1.33; Si 1.01 3.20 -0.33; Si -1.67 2.37 2.07; Si 3.05 -1.57 -0.95"}, "hops": [{"top_eV": 2.56, "top_is": "the highest point of a pull or a band, as no saddle converged", "neighbours_at_the_top_Å": "Si 2.85, Si 2.88, Si 3.07, Si 3.19, Si 3.25, Si 3.35, Si 3.37, Si 3.38, Si 3.56, Si 3.56, Si 3.62", "next_site_eV": 1.3, "neighbours_there_Å": "Si 2.93, Si 3.09, Si 3.17, Si 3.18, Si 3.19, Si 3.22, Si 3.25, Si 3.40, Si 3.43, Si 3.66", "guest_moves_Å": 4.5, "film's_largest_move_Å": 2.9, "lesser_sites_passed": 7}, {"top_eV": 2.23, "top_is": "the highest point of a pull or a band, as no saddle converged", "neighbours_at_the_top_Å": "Si 2.96, Si 3.00, Si 3.06, Si 3.15, Si 3.17, Si 3.17, Si 3.27, Si 3.30, Si 3.50, Si 3.54", "next_site_eV": 0.55, "neighbours_there_Å": "H 2.66, H 2.83, Si 2.90, H 2.93, Si 3.01, Si 3.15, Si 3.37, Si 3.69", "guest_moves_Å": 2.2, "film's_largest_move_Å": 3.1, "lesser_sites_passed": 1}, {"top_eV": 1.24, "top_is": "the highest point of a pull or a band, as no saddle converged", "neighbours_at_the_top_Å": "H 2.79, Si 2.97, Si 3.10, Si 3.11, Si 3.33, Si 3.69", "next_site_eV": 0.42, "neighbours_there_Å": "H 2.55, H 2.74, H 2.76, Si 2.98, Si 3.13, Si 3.14, Si 3.23", "guest_moves_Å": 1.2, "film's_largest_move_Å": 2.1}, {"top_eV": 1.36, "top_is": "the highest point of a pull or a band, as no saddle converged", "neighbours_at_the_top_Å": "H 2.48, H 2.76, H 2.88, Si 3.15, Si 3.15, Si 3.19, Si 3.23, Si 3.28, Si 3.55, Si 3.67", "next_site_eV": 0.77, "neighbours_there_Å": "H 2.30, H 2.59, H 2.65, Si 2.89, Si 2.97, Si 3.04, Si 3.37, Si 3.38, Si 3.42", "guest_moves_Å": 1.6, "film's_largest_move_Å": 2.0, "lesser_sites_passed": 1}, {"top_eV": 1.17, "top_is": "the highest point of a pull or a band, as no saddle converged", "neighbours_at_the_top_Å": "H 2.23, H 2.30, H 2.71, Si 2.76, Si 3.10", "next_site_eV": 0.69, "neighbours_there_Å": "H 2.28, H 2.37, H 2.51, H 2.56, Si 2.87, Si 3.00, Si 3.08", "guest_moves_Å": 3.7, "film's_largest_move_Å": 0.6, "lesser_sites_passed": 1}, {"top_eV": 2.0, "top_is": "the highest point of a pull or a band, as no saddle converged", "neighbours_at_the_top_Å": "H 2.27, H 2.28, H 2.32, H 2.63, H 2.71, Si 3.56", "next_site_eV": 1.4, "neighbours_there_Å": "H 2.37, H 2.45, H 2.52, H 2.56, H 2.58, H 2.59, Si 3.15, Si 3.26, Si 3.35, Si 3.52", "guest_moves_Å": 3.4, "film's_largest_move_Å": 0.6}], "film's_bonds_changed_at_the_end": {"broken": {"Si–Si": 2}, "made": {"Si–Si": 2}}, "lasting_change_in_the_film_eV": -1.04}}, "cell 2": {"search": "7 paths that a learned potential proposed, 163 pulls and 13 bands met 86 sites and 0 converged saddles, in 15,109 force calls, of which the last 5,509 gained little or nothing.", "r²SCAN": {"lowest_site": {"film's_bonds_changed": {"broken": {"Si–Si": 1}}, "neighbours_Å": "Si 2.84, Si 3.02, Si 3.06, Si 3.07, Si 3.14, Si 3.20, Si 3.32, Si 3.35, Si 3.44, Si 3.49", "cell's_moment_μB": 0, "highest_filled_level": {"over_the_film's_valence_edge_eV": 0.17, "share_on_the_guest": 0.12}, "film's_strain_energy_eV": 0.96, "atoms_within_3.6_Å_of_the_guest_xyz": "Si 0.68 2.52 1.12; Si 2.92 0.34 0.67; Si 0.91 -2.62 -1.31; Si -2.07 -0.15 2.27; Si 0.40 1.39 -2.79; Si 2.56 -1.89 0.32; Si 1.22 2.87 -1.14; Si 0.25 -1.15 -3.14; Si -2.31 -2.26 1.18; Si 0.04 -0.67 3.42"}, "highest_top": {"distance_from_the_lowest_site_Å": 7.8, "film's_bonds_changed_since_then": {"broken": {"Si–Si": 1}, "made": {"Si–Si": 2}}, "neighbours_Å": "Si 2.65, H 2.69, Si 2.80, Si 2.94, Si 3.01, Si 3.07, Si 3.12", "cell's_moment_μB": 0, "film's_strain_energy_eV": 3.75, "atoms_within_3.6_Å_of_the_guest_xyz": "Si -0.75 2.39 0.88; H 1.58 -1.72 1.32; Si 1.04 -2.13 -1.49; Si 0.54 -2.74 0.87; Si 2.23 -0.07 -1.91; Si -1.63 0.63 2.45; Si 0.87 1.96 -2.20; Si -1.35 -1.78 2.19; H 1.65 -0.30 2.71"}, "hops": [{"top_eV": 1.61, "top_is": "the highest point of a pull or a band, as no saddle converged", "neighbours_at_the_top_Å": "Si 2.93, Si 2.96, Si 3.00, Si 3.08, Si 3.17, Si 3.20, Si 3.29, Si 3.35, Si 3.57", "next_site_eV": 1.22, "neighbours_there_Å": "Si 2.89, Si 3.02, Si 3.08, Si 3.10, Si 3.10, Si 3.25, Si 3.32, Si 3.41, Si 3.42, Si 3.42", "guest_moves_Å": 0.4, "film's_largest_move_Å": 1.6}, {"top_eV": 1.99, "top_is": "the highest point of a pull or a band, as no saddle converged", "neighbours_at_the_top_Å": "Si 2.73, Si 2.92, Si 3.05, Si 3.09, Si 3.10, Si 3.11, Si 3.16, Si 3.18, Si 3.25, Si 3.44", "next_site_eV": 1.42, "neighbours_there_Å": "Si 2.83, Si 2.93, Si 3.02, Si 3.04, Si 3.08, Si 3.11, Si 3.17, Si 3.18, Si 3.24, Si 3.30", "guest_moves_Å": 3.0, "film's_largest_move_Å": 1.0}, {"top_eV": 1.7, "top_is": "the highest point of a pull or a band, as no saddle converged", "neighbours_at_the_top_Å": "Si 2.85, Si 2.98, Si 2.99, Si 2.99, Si 3.00, Si 3.01, Si 3.02, Si 3.17, Si 3.18", "next_site_eV": 1.32, "neighbours_there_Å": "Si 2.86, Si 2.90, Si 2.92, Si 3.06, Si 3.20, Si 3.23, Si 3.25, Si 3.29, Si 3.38, Si 3.50, Si 3.67", "guest_moves_Å": 1.8, "film's_largest_move_Å": 0.9}, {"top_eV": 1.77, "top_is": "the highest point of a pull or a band, as no saddle converged", "neighbours_at_the_top_Å": "Si 2.99, Si 2.99, Si 3.02, Si 3.05, Si 3.09, Si 3.18, Si 3.23, Si 3.24, Si 3.27, Si 3.41, Si 3.55", "next_site_eV": 0.55, "neighbours_there_Å": "Si 2.90, Si 3.05, Si 3.05, Si 3.10, Si 3.16, Si 3.17, Si 3.21, Si 3.26, Si 3.27, Si 3.36", "guest_moves_Å": 1.3, "film's_largest_move_Å": 1.7}, {"top_eV": 3.13, "top_is": "the highest point of a pull or a band, as no saddle converged", "neighbours_at_the_top_Å": "Si 2.65, H 2.69, Si 2.80, Si 2.94, Si 3.01, Si 3.07, Si 3.12", "next_site_eV": 0.81, "neighbours_there_Å": "H 2.25, H 2.34, H 2.44, H 2.48, Si 2.95, Si 3.02, Si 3.05, Si 3.14", "guest_moves_Å": 4.9, "film's_largest_move_Å": 1.4, "lesser_sites_passed": 1}, {"top_eV": 1.45, "top_is": "the highest point of a pull or a band, as no saddle converged", "neighbours_at_the_top_Å": "H 2.27, H 2.29, H 2.38, H 2.81, Si 2.84, Si 3.15, Si 3.23", "next_site_eV": 1.34, "neighbours_there_Å": "H 2.29, H 2.32, H 2.51, Si 2.92, Si 2.94, Si 3.08, Si 3.12, Si 3.25", "guest_moves_Å": 2.3, "film's_largest_move_Å": 0.8}], "film's_bonds_changed_at_the_end": {"broken": {"Si–Si": 2}, "made": {"Si–Si": 3}}, "lasting_change_in_the_film_eV": 0.22}}, "cell 3": {"search": "5 paths that a learned potential proposed, 278 pulls (81 of them drawing together atoms of the film that had lost a bond) and 9 bands met 164 sites and 2 converged saddles, in 22,241 force calls, of which the last 4,628 gained little or nothing.", "r²SCAN": {"lowest_site": {"film's_bonds_changed": {"broken": {"Si–Si": 6}, "made": {"Si–Si": 5}}, "neighbours_Å": "H 2.52, H 2.52, H 2.58, H 2.59, H 2.60, H 2.63, H 2.65, Si 3.22, Si 3.26", "cell's_moment_μB": 0, "film's_strain_energy_eV": 0.18, "atoms_within_3.6_Å_of_the_guest_xyz": "H -0.94 -2.02 -1.17; H -0.76 0.76 2.28; H 0.62 -2.25 1.10; H 0.87 -1.22 -2.11; H -2.41 0.78 0.57; H -1.62 -0.99 1.82; H 0.62 2.57 -0.20; Si -0.64 2.91 -1.01; Si -0.80 1.34 -2.82; Si -2.46 -1.78 -1.08; Si 3.08 0.88 -0.65; Si -2.54 2.26 0.22; Si 0.72 -0.35 -3.35; Si -2.74 -1.82 1.22"}, "highest_top": {"distance_from_the_lowest_site_Å": 4.3, "film's_bonds_changed_since_then": {"broken": {"Si–Si": 3}, "made": {"Si–Si": 3}}, "neighbours_Å": "H 2.37, Si 2.74, Si 2.82, Si 2.83, Si 2.90, Si 3.07, Si 3.33, Si 3.42", "cell's_moment_μB": 0, "lowest_empty_level": {"over_the_film's_valence_edge_eV": 0.56, "share_on_the_guest": 0.19}, "film's_strain_energy_eV": 1.35, "atoms_within_3.6_Å_of_the_guest_xyz": "H -2.36 -0.09 0.02; Si 1.96 -1.82 0.57; Si -0.42 2.76 -0.43; Si -0.94 1.72 2.05; Si 1.22 -1.99 -1.72; Si -0.54 -0.73 -2.93; Si -0.39 1.78 -2.78; Si -1.34 -0.69 3.07"}, "hops": [{"top_eV": 1.25, "top_is": "the highest point of a pull or a band, as no saddle converged", "neighbours_at_the_top_Å": "H 2.29, H 2.56, Si 2.82, Si 3.05, Si 3.15, Si 3.16, Si 3.17, Si 3.24, Si 3.30", "next_site_eV": 0.69, "neighbours_there_Å": "H 2.30, H 2.54, Si 2.83, Si 3.07, Si 3.15, Si 3.19, Si 3.21, Si 3.21, Si 3.32", "guest_moves_Å": 4.6, "film's_largest_move_Å": 1.1, "lesser_sites_passed": 4}, {"top_eV": 1.42, "top_is": "the highest point of a pull or a band, as no saddle converged", "neighbours_at_the_top_Å": "H 2.26, H 2.31, H 2.70, Si 2.80, Si 2.90, Si 3.22", "next_site_eV": 0.09, "neighbours_there_Å": "H 2.28, H 2.67, Si 2.98, Si 3.08, Si 3.09, Si 3.18, Si 3.20, Si 3.24, Si 3.37", "guest_moves_Å": 0.2, "film's_largest_move_Å": 1.0, "lesser_sites_passed": 2}, {"top_eV": 1.28, "top_is": "the highest point of a pull or a band, as no saddle converged", "neighbours_at_the_top_Å": "H 2.37, H 2.44, H 2.56, Si 2.99, Si 3.00, Si 3.23, Si 3.51", "next_site_eV": 0.44, "neighbours_there_Å": "H 2.21, H 2.67, Si 2.90, Si 2.98, Si 3.19, Si 3.28", "guest_moves_Å": 4.6, "film's_largest_move_Å": 1.1, "lesser_sites_passed": 1}, {"top_eV": 2.75, "neighbours_at_the_top_Å": "H 2.37, Si 2.74, Si 2.82, Si 2.83, Si 2.90, Si 3.07, Si 3.33, Si 3.42", "next_site_eV": 2.25, "neighbours_there_Å": "Si 2.83, Si 2.83, Si 2.99, Si 3.00, Si 3.01, Si 3.01, Si 3.03, Si 3.08, Si 3.47", "guest_moves_Å": 3.8, "film's_largest_move_Å": 1.4, "lesser_sites_passed": 2}, {"top_eV": 2.63, "neighbours_at_the_top_Å": "Si 2.83, Si 2.85, Si 2.86, Si 2.88, Si 2.89, Si 2.94, Si 2.94, Si 3.06, Si 3.26, Si 3.29, Si 3.31", "next_site_eV": 1.37, "neighbours_there_Å": "Si 2.90, Si 2.91, Si 2.94, Si 2.97, Si 3.05, Si 3.08, Si 3.18, Si 3.19, Si 3.20, Si 3.25, Si 3.31, Si 3.37, Si 3.37", "guest_moves_Å": 4.7, "film's_largest_move_Å": 1.5, "lesser_sites_passed": 1}, {"top_eV": 1.74, "top_is": "the highest point of a pull or a band, as no saddle converged", "neighbours_at_the_top_Å": "Si 2.90, Si 2.90, Si 2.91, Si 2.97, Si 3.02, Si 3.08, Si 3.15, Si 3.17, Si 3.23, Si 3.25, Si 3.29, Si 3.31, Si 3.36", "next_site_eV": 1.21, "neighbours_there_Å": "Si 2.79, Si 3.00, Si 3.00, Si 3.04, Si 3.07, Si 3.22, Si 3.22, Si 3.24, Si 3.25, Si 3.27, Si 3.33, Si 3.46, Si 3.53", "guest_moves_Å": 0.3, "film's_largest_move_Å": 1.4}], "film's_bonds_changed_at_the_end": {"broken": {"Si–Si": 3}, "made": {"Si–Si": 3}}, "lasting_change_in_the_film_eV": -0.49}}}, "doubts": ["Some of these results are doubtful; see the notes after them."], "notes_on_the_results": {"doubts": ["The highest top in cell 1 is the highest point of a pull or a band, as no saddle converged, so it's rough.", "In the single step over the highest top in cell 1, one of the film's atoms moves 1.5 Å, and the guest only 0.3 Å. That may be what frees the guest, or a lower chain may avoid it.", "The highest top in cell 2 is the highest point of a pull or a band, as no saddle converged, so it's rough, and more often too high than too low."]}, "run_times": ["further relaxations at one charge, in r²SCAN at the searches' cutoff, in our DFT code, 3 runs (121 atoms): 3,605 to 4,528 s each on 8 vCPUs (AMD EPYC, Intel Xeon).", "a stretch of the search for hops, in r²SCAN at the searches' cutoff, in our DFT code, 5 runs (121 atoms): 3 to 7,563 s each on 8 vCPUs (AMD EPYC, Intel Xeon).", "a stretch of the search for hops, in r²SCAN at the searches' cutoff, in our DFT code, 13 runs (121 atoms): 8 to 8,594 s each on 16 vCPUs (AMD EPYC, AMD EPYC 9755, Intel Xeon, Intel Xeon 6975P-C).", "searches for saddles and their ends with a learned potential, and not DFT, 6 runs (121 atoms): 160 to 333 s each on one shared H100.", "saddles from proposed paths, in r²SCAN at the searches' cutoff, in our DFT code, 3 runs (121 atoms): 9,100 to 14,648 s each on 8 vCPUs (AMD EPYC, Intel Xeon).", "bands that could complete a lower chain, in r²SCAN at the searches' cutoff, in our DFT code, 3 runs (121 atoms): 41 to 59 s each on one H100.", "a stretch of the search for hops, in r²SCAN at the searches' cutoff, in our DFT code (121 atoms): 438 s on one H100.", "single points in r²SCAN, with the search for lower states, in our DFT code, 12 runs (120 to 121 atoms): 180 to 921 s each on 8 vCPUs (AMD EPYC, AMD EPYC 9755, Intel Xeon, Intel Xeon 6975P-C).", "single points in r²SCAN, then r²SCAN+rVV10, then PBEsol, with the search for lower states, in our DFT code, 7 runs (121 atoms): 209 to 567 s each on 8 vCPUs (AMD EPYC, AMD EPYC 9755, Intel Xeon).", "single points in HSE06, then DD-PBE0, with the search for lower states, in our DFT code (121 atoms): 522 s on 16 vCPUs (AMD EPYC).", "single points in HSE06, then DD-PBE0, with the search for lower states, in our DFT code, 6 runs (121 atoms): 27 to 34 s each on one H100.", "relaxations of the film with the guest taken out, in r²SCAN at the searches' cutoff, in our DFT code, 3 runs (120 atoms): 2,977 to 3,707 s each on 4 vCPUs (Intel Xeon)."]}